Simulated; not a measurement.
{"formula": "MnIr3", "space_group": "Pmm2", "property": "Bader charges", "method": {"name": "r²SCAN, with Bader's analysis of the density", "program": "our DFT code", "known_error": "In our tests on over 100 crystals, our DFT code's and VASP's mean charges of an element differed by 0.01 e in the median, and by about 0.3 e at most, in perchlorates, where our DFT code's match a calculation with all the electrons."}, "notes": ["Sites are numbered by element in the order of the structure's list, and are given only where an element's atoms differ by 0.05 e or more.", "A Bader charge is not an oxidation state: in a salt it's usually smaller, and in an alloy it also counts how the atoms share the space.", "Our own script averages the atoms' charges, and gives any maximum of the density on a bond between two like atoms of a non-metal or metalloid to those atoms.", "Electrons between the atoms, as in an electride, count as an atom's unless the density has a maximum there.", "The values leave out spin–orbit coupling.", "The remaining notes are on the crystal's structure and ground state.", "r²SCAN can give a metal moments that are too large, or that the real one lacks, and can choose the wrong order."], "caution": "The crystal's structure or ground state is in some doubt; see the notes after the results.", "values": {"mean_charges_e": {"Mn": 0.93, "Ir": -0.31}, "charges_of_unlike_sites_e": {"Ir1": -0.18, "Ir2": -0.33, "Ir3": -0.41}, "mean_basin_volumes_Å3": {"Mn": 9.5, "Ir": 15.5}}, "structure": {"cell": {"a": 2.736, "b": 4.353, "c": 4.702}, "sites": [["Mn", "1a", 0, 0, 0], ["Ir", "1b", 0, 0.5, 0.3401], ["Ir", "1c", 0.5, 0, 0.5007], ["Ir", "1d", 0.5, 0.5, 0.8417]], "relaxed_in": "r²SCAN", "starting_structure": "a calculated one from the Alexandria database"}, "ground_state": {"method": "r²SCAN", "program": "our DFT code", "energy_above_hull_meV_per_atom": 37, "magnetic_order": "antiferromagnetic"}, "notes_on_the_results": {"notes": ["The remaining notes are on the crystal's structure and ground state.", "Another structure of this formula, one built by analogy with a form of FeIr₃, in space group I4/mmm, lies 21 meV per atom below the crystal."]}, "run_times": {"this_property": ["Our DFT code, r²SCAN single point with Bader charges (8 atoms, 784 k-points, spin-polarised): 55 s on 16 vCPUs (Intel Xeon)."]}}